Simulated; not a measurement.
{"series": "CHCCHCCH* → CHCCHCC* + H*, on the clean faces of conductors", "what_changes": "the face", "about": "These values are gathered from the members' own records, and the series may have further members that aren't given here. A pair of members is compared in the methods that have both. The methods disagree on it if two put it in opposite orders, each by more than any stated margin, and it's otherwise too close to tell if one is within that margin. Signs are counted likewise. A percentage is null where the mean size is within the margin. Agreement between methods doesn't show that they're right.", "quantities": [{"quantity": "the reaction's energy, in eV", "methods_and_checks": ["Plane-wave PAW DFT. rev-vdW-DF2 made the structures and vibrations, from starts that learned potentials proposed, and r²SCAN+rVV10, optB88-vdW and RPBE are single points on those structures. optB88-vdW is close kin to rev-vdW-DF2, so their agreement shows little, and RPBE has no dispersion, so it binds large fragments too weakly. A star marks what is adsorbed. Each fragment is alone in its cell on a clean face, where a film that grows is crowded and rough. Energies are electronic, with no zero-point energy unless they say so. Against 9 binding energies of H, O and small molecules on Ru, Rh and Ir, derived from measurements, the mean absolute error was 0.33 eV (29% of the mean size) in rev-vdW-DF2, 0.49 (43%) in r²SCAN+rVV10, 0.33 (29%) in optB88-vdW and 0.29 (25%) in RPBE. In rev-vdW-DF2, all of them were too strong. RPBE's error is mostly that of NH₃ and two alkanes, which it binds too weakly or not at all. In rev-vdW-DF2, 7 differences between them of over 0.2 eV (0.61 on average) were 25% off, and 100% had the right sign. So rev-vdW-DF2 missed our pass mark (0.2 eV and 25%, with differences under 50% off and 85% right in sign). Trends between faces are barely tested. No measured case had a halogen, a precursor or a large ligand, or was on Mo or a compound."], "members": [{"member": "CoAl(110)", "rev-vdW-DF2": -0.05, "r²SCAN+rVV10": -0.09, "optB88-vdW": -0.03, "RPBE": -0.02}, {"member": "Ir(100)", "rev-vdW-DF2": 0.27, "r²SCAN+rVV10": 0.17, "optB88-vdW": 0.32, "RPBE": 0.32}, {"member": "IrAl(110)", "rev-vdW-DF2": 0.14, "r²SCAN+rVV10": 0.01, "optB88-vdW": 0.19, "RPBE": 0.15}, {"member": "Ru(0001)", "rev-vdW-DF2": 0.07, "r²SCAN+rVV10": 0.02, "optB88-vdW": 0.09, "RPBE": 0.11}], "agreement": {"margin": 0.05, "all methods but RPBE": {"on_each_member's_sign": {"agree": 1, "disagree": 0, "too_close_to_tell": 3}, "on_each_pair's_order": {"agree": 5, "disagree": 0, "too_close_to_tell": 1}}, "all methods": {"on_each_member's_sign": {"agree": 1, "disagree": 0, "too_close_to_tell": 3}, "on_each_pair's_order": {"agree": 5, "disagree": 0, "too_close_to_tell": 1}}, "r²SCAN+rVV10 against rev-vdW-DF2": {"on_each_member's_sign": {"agree": 1, "disagree": 0, "too_close_to_tell": 3}, "on_each_pair's_order": {"agree": 5, "disagree": 0, "too_close_to_tell": 1}, "mean_difference": -0.08, "mean_absolute_difference_as_percent_of_the_mean_size": 60.4, "mean_absolute_difference_in_changes_between_members_as_percent_of_their_mean_size": 31.1}, "optB88-vdW against rev-vdW-DF2": {"on_each_member's_sign": {"agree": 3, "disagree": 0, "too_close_to_tell": 1}, "on_each_pair's_order": {"agree": 6, "disagree": 0}, "mean_difference": 0.035, "mean_absolute_difference_as_percent_of_the_mean_size": 26.4, "mean_absolute_difference_in_changes_between_members_as_percent_of_their_mean_size": 11.7}, "RPBE against rev-vdW-DF2": {"on_each_member's_sign": {"agree": 3, "disagree": 0, "too_close_to_tell": 1}, "on_each_pair's_order": {"agree": 5, "disagree": 0, "too_close_to_tell": 1}, "mean_difference": 0.0325, "mean_absolute_difference_as_percent_of_the_mean_size": 24.5, "mean_absolute_difference_in_changes_between_members_as_percent_of_their_mean_size": 12.6}}}, {"quantity": "the barrier, as the rise from the reactants to the highest of them, the top and the products, in eV", "methods_and_checks": ["Plane-wave PAW DFT. rev-vdW-DF2 made the structures and vibrations, from starts that learned potentials proposed, and r²SCAN+rVV10, optB88-vdW and RPBE are single points on those structures. optB88-vdW is close kin to rev-vdW-DF2, so their agreement shows little, and RPBE has no dispersion, so it binds large fragments too weakly. A star marks what is adsorbed. Each fragment is alone in its cell on a clean face, where a film that grows is crowded and rough. Energies are electronic, with no zero-point energy unless they say so. Against 15 barriers of small molecules on Ru, Rh, Ir and NiAl, derived from measurements (three are those of functionals that match molecular beams, one of them RPBE), the mean absolute error was 0.41 eV (46% of the mean size) in rev-vdW-DF2, 0.50 (55%) in r²SCAN+rVV10, 0.35 (39%) in optB88-vdW and 0.16 (18%) in RPBE. On average rev-vdW-DF2 put the 7 from the gas 0.56 eV (77%) too low, the 5 splittings on the surface 0.29 eV (31%) too low and the 3 recombinations 0.28 eV (22%) too high. In rev-vdW-DF2, 29 differences between them of over 0.2 eV (0.87 on average) were 58% off, and 86% had the right sign. So rev-vdW-DF2 missed our pass mark (0.2 eV and 25%, with differences under 50% off and 85% right in sign). RPBE met it. Trends between faces are barely tested. No measured case had a halogen, a precursor or a large ligand, or was on Mo or a silicide."], "members": [{"member": "CoAl(110)", "rev-vdW-DF2": 0.84, "r²SCAN+rVV10": 0.86, "optB88-vdW": 0.87, "RPBE": 0.88}, {"member": "Ir(100)", "rev-vdW-DF2": 0.98, "r²SCAN+rVV10": 0.96, "optB88-vdW": 1.03, "RPBE": 1.03}, {"member": "IrAl(110)", "rev-vdW-DF2": 1.25, "r²SCAN+rVV10": 1.31, "optB88-vdW": 1.23, "RPBE": 1.25}, {"member": "Ru(0001)", "rev-vdW-DF2": 0.85, "r²SCAN+rVV10": 0.86, "optB88-vdW": 0.87, "RPBE": 0.89}], "agreement": {"margin": 0.05, "all methods but RPBE": {"on_each_member's_sign": {"agree": 4, "disagree": 0}, "on_each_pair's_order": {"agree": 5, "disagree": 0, "too_close_to_tell": 1}}, "all methods": {"on_each_member's_sign": {"agree": 4, "disagree": 0}, "on_each_pair's_order": {"agree": 5, "disagree": 0, "too_close_to_tell": 1}}, "r²SCAN+rVV10 against rev-vdW-DF2": {"on_each_member's_sign": {"agree": 4, "disagree": 0}, "on_each_pair's_order": {"agree": 5, "disagree": 0, "too_close_to_tell": 1}, "mean_difference": 0.0175, "mean_absolute_difference_as_percent_of_the_mean_size": 2.8, "mean_absolute_difference_in_changes_between_members_as_percent_of_their_mean_size": 18.4}, "optB88-vdW against rev-vdW-DF2": {"on_each_member's_sign": {"agree": 4, "disagree": 0}, "on_each_pair's_order": {"agree": 5, "disagree": 0, "too_close_to_tell": 1}, "mean_difference": 0.02, "mean_absolute_difference_as_percent_of_the_mean_size": 3.1, "mean_absolute_difference_in_changes_between_members_as_percent_of_their_mean_size": 16.2}, "RPBE against rev-vdW-DF2": {"on_each_member's_sign": {"agree": 4, "disagree": 0}, "on_each_pair's_order": {"agree": 5, "disagree": 0, "too_close_to_tell": 1}, "mean_difference": 0.0325, "mean_absolute_difference_as_percent_of_the_mean_size": 3.3, "mean_absolute_difference_in_changes_between_members_as_percent_of_their_mean_size": 11.0}}}]}